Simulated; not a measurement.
{"formula": "TaMn2", "space_group": "Cmcm", "property": "relaxed structure and ground state", "method": {"name": "r²SCAN0", "program": "dft", "in_general": "The crystal is relaxed with density functional theory in a plane-wave PAW code, using r²SCAN0, a hybrid of r²SCAN with a quarter of exact exchange, with spin. DFT starts from a learned potential's guess (PET-MAD or PET-OMat) where that lies near the starting structure, and from the starting structure too where the guess goes far. A few collinear magnetic orders are tried wherever a moment survives, and the relaxation keeps the starting symmetry unless such an order lowers it. All this is at 0 K, for perfectly ordered crystals, without zero-point energy, spin–orbit coupling, a Hubbard U or long-range dispersion forces. Here r²SCAN relaxes each crystal first and searches its magnetic orders. r²SCAN0 then relaxes it again on a coarser k-mesh, and its energy is corrected to the usual mesh by the change that r²SCAN shows between the two. In HSE06, where we tested it, that leaves an error of about 2 meV per atom in an insulator, and up to 20 in a metal. Where both functionals give a crystal no moments and a gap of over 0.15 eV, and r²SCAN shows that the coarser mesh displaces its structure, that is corrected in the same way."}, "notes": ["r²SCAN0 began from r²SCAN's result, and ran on a coarser k-mesh. Its energy is corrected to the usual mesh by the change that r²SCAN shows between the two, which in a metal leaves it uncertain by 5 to 20 meV per atom."], "caution": "Some of these results are doubtful; see the notes after them.", "structure": {"cell": {"a": 5.316, "b": 8.926, "c": 8.316}, "sites": [["Ta", "8f", 0, 0.3455, 0.0713], ["Mn", "4a", 0, 0, 0], ["Mn", "4c", 0, 0.8273, 0.25], ["Mn", "8g", 0.2442, 0.5902, 0.25]], "relaxed_in": "r²SCAN0", "starting_structure": "a calculated one from the Materials Project", "before_relaxation": {"space_group": "P6_3/mmc", "cell": {"a": 4.952, "c": 7.869}, "sites": [["Ta", "4f", "1/3", "2/3", 0.0603], ["Mn", "2a", 0, 0, 0], ["Mn", "6h", 0.8301, 0.6602, 0.25]]}}, "values": {"volume_Å3_per_atom": 16.44, "density_g_per_cm3": 9.79, "formation_energy_eV_per_atom": 0.173, "band_gap_eV": 0.0, "magnetic_order": "antiferromagnetic", "net_spin_moment_μB_per_formula_unit": 0.0, "largest_atomic_spin_moment_μB": 4.16}, "notes_on_the_results": {"notes": ["Relaxed TaMn₂: space group Cmcm, 12 atoms in the primitive cell, 16.44 Å³ per atom, 9.79 g/cm³", "The crystal began in space group P6_3/mmc with 12 atoms in the primitive cell, and lost some of that symmetry.", "Neighbours: Ta has 12 Mn at 2.94 to 3.14 Å and 4 Ta (1 at 2.97, 1 at 3.00 and 2 at 3.37 Å). Mn1 has 6 Mn (2 at 2.59 and 4 at 2.61 Å) and 6 Ta (4 at 3.05 and 2 at 3.14 Å) [icosahedron]. Mn2 has 6 Mn (2 at 2.48, 2 at 2.59 and 2 at 2.71 Å) and 6 Ta (4 at 3.05 and 2 at 3.09 Å) [icosahedron]. Mn3 has 6 Mn at 2.48 to 2.72 Å and 6 Ta (2 at 2.94, 2 at 3.03 and 2 at 3.04 Å) [icosahedron].", "Formation energy: 0.173 eV per atom, from bcc Ta (space group Im-3m) and antiferromagnetic δ-Mn (space group Im-3m, not its usual form).", "Magnetism: antiferromagnetic, with no net moment. Spins are opposed in all of the Mn2–Mn3 pairs at 2.48 Å and in all of the Mn1–Mn2 pairs at 2.59 Å. The moments within atomic spheres, whose radii are about 0.4 of each atom's shortest bond and so grow with it, are Ta ±0.46, Mn1 ±4.16, Mn2 ±4.03, Mn3 ±3.97 μB. This order is the lowest that a search in r²SCAN found from 40 collinear starts. In r²SCAN itself, the best order with opposed spins lies 90 meV per Mn below parallel spins.", "The d or f electrons can settle in several states. Started with a U on them, they end 9 meV per atom lower than from the usual start, before r²SCAN0 moves any atom, and that state is given. The U itself isn't in the result. In a metal so small a difference may come from the coarse k-mesh, so the other state may be the lower. In a magnetic alloy or element, r²SCAN0 has several states of the d orbitals, and one of lower symmetry may lie below this one. In our tests in HSE06 one did in four of eight such metals, by 0.04 to 0.21 eV per atom.", "r²SCAN had relaxed the crystal to 14.25 Å³ per atom.", "Band gap (r²SCAN0): none, so it is a metal."], "on_the_method": {"caveats": ["The U itself isn't in the result. In a metal so small a difference may come from the coarse k-mesh, so the other state may be the lower. In a magnetic alloy or element, r²SCAN0 has several states of the d orbitals, and one of lower symmetry may lie below this one. In our tests in HSE06 one did in four of eight such metals, by 0.04 to 0.21 eV per atom."]}}, "run_times": {"this_calculation": ["r²SCAN single point, 6 runs (12 atoms, spin-polarised): from 16 s (75 k-points) to 36 s (240 k-points, light settings) on 4 vCPUs (AMD EPYC), summing to 2.5 min.", "r²SCAN single point (12 atoms, 245 k-points, spin-polarised, light settings): 1.8 min on 16 vCPUs (Intel Xeon).", "r²SCAN relaxation, 7 runs (spin-polarised): from 15 s (12 atoms, 320 k-points, 8 steps) to 1.8 min (12 atoms, 320 k-points, 10 steps) on 16 vCPUs, summing to 5.0 min.", "r²SCAN single point, 22 runs (12 atoms): from 5 s (245 k-points, light settings) to 32 s (245 k-points, spin-polarised, light settings) on 4 vCPUs (AMD EPYC), summing to 6.7 min.", "r²SCAN single point, 25 runs (spin-polarised): from 9 s (12 atoms, 700 k-points) to 54 s (24 atoms, 120 k-points, light settings) on 16 vCPUs, summing to 10 min.", "r²SCAN0 single point, 2 runs (24 atoms, 54 k-points, spin-polarised): 33 to 46 min each on 32 vCPUs (Intel Xeon).", "r²SCAN0 single point, 2 runs (12 atoms, 108 k-points, spin-polarised): 11 min each on 16 vCPUs.", "r²SCAN0 relaxation (24 atoms, 54 k-points, spin-polarised, 9 steps): 1.7 h on 32 vCPUs (Intel Xeon).", "r²SCAN0 relaxation, 2 runs (12 atoms, spin-polarised): 11 min (108 k-points, 7 steps) and 11 min (75 k-points, 4 steps) on 16 vCPUs.", "Together these used 115 vCPU-hours."]}}